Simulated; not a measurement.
{"formula": "La4N2Te2S", "space_group": "C2/m", "property": "spin–orbit splittings at the band edges", "method": {"name": "r²SCAN with spin–orbit coupling", "program": "dft", "known_error": "In our tests on 11 semiconductors with no atom heavier than tellurium, r²SCAN's split-off energies were typically 5% under the measured ones (in Carrier and Wei, arXiv:cond-mat/0403409), while its gaps are usually too narrow, and its spin splittings have had only one test against measurement (Sakano et al., arXiv:1205.3005)."}, "notes": ["The bands, and so the gap, were made self-consistent with spin–orbit coupling, with no atom moved.", "The crystal has an inversion, which with time reversal keeps every level twofold, so no band's spins are split.", "The remaining notes are on the crystal's structure and ground state.", "Without spin–orbit coupling, a narrow gap in r²SCAN+rVV10 of a compound of Sb, Te, Hg or Tl can be too wide as well as too narrow."], "values": {"r²SCAN_gap_without_the_coupling_eV": 0.86, "r²SCAN_gap_with_the_coupling_eV": 0.77, "valence_top_at": "Γ", "conduction_bottom_at": "Γ", "valence_spin_splitting_meV": 0, "valence_spin_splitting_coefficient_α_eV_Å": 0, "conduction_spin_splitting_meV": 0, "conduction_spin_splitting_coefficient_α_eV_Å": 0}, "structure": {"cell": {"a": 15.764, "b": 4.182, "c": 7.666, "beta": 109.65}, "sites": [["La", "4i", 0.21, 0, 0.1558], ["La", "4i", 0.4636, 0, 0.2346], ["N", "4i", 0.3281, 0, 0.0208], ["Te", "4i", 0.1319, 0, 0.5364], ["S", "2a", 0, 0, 0]], "relaxed_in": "r²SCAN+rVV10", "starting_structure": "a calculated one from the Alexandria database"}, "ground_state": {"method": "r²SCAN+rVV10", "program": "dft", "energy_above_hull_meV_per_atom": 0, "magnetic_order": "none"}, "notes_on_the_results": {"notes": ["Without the coupling, neither edge is a threefold level that lies clear of the other bands, so no split-off energy is given."]}, "run_times": {"this_property": ["r²SCAN single point, 2 runs (9 atoms): 10 s (48 k-points) and 23 s (160 k-points) on 4 vCPUs (AMD EPYC).", "r²SCAN single point with band energies (9 atoms, 96 k-points, bands at 178 k-points): 17 s on 16 vCPUs (AMD EPYC).", "r²SCAN single point with band energies, 2 runs (9 atoms, 96 k-points): 16 s (bands at 13 k-points) and 17 s (bands at 15 k-points) on 4 vCPUs (AMD EPYC).", "r²SCAN+SOC single point with band energies (9 atoms, 80 k-points, with a search for the band edges over many further k-points): 21 s on 16 vCPUs (AMD EPYC).", "Together these used 15 vCPU-minutes."]}}